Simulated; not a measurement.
{"formula": "BaSn2O3", "space_group": "C2/m", "property": "electric field gradients and quadrupole couplings", "method": {"name": "r²SCAN+rVV10", "program": "dft", "known_error": "In our tests on 74 crystals, 83 quadrupole couplings of various elements lay typically 10% from the measured ones, and within 25% four times in five, though small ones can be far off."}, "notes": ["The gradients are for atoms at rest. Vzz is the tensor's principal value of largest size. A coupling is the size of eQVzz/h, for the isotope's tabulated quadrupole moment Q (Stone, IAEA, INDC(NDS)-0833, 2021). A site's number counts its element's sites in the structure's order.", "Spin–orbit coupling is left out, which can move the gradients at and beside Sn. In our tests it moved some heavy elements' by next to nothing, and Bi's in Bi₂Se₃ by over half."], "caution": "Some of these results are doubtful; see the notes after them.", "values": {"sites": {"Ba": {"Vzz_1e21_V_per_m2": 7.48, "asymmetry": 0.22, "isotope": "137Ba", "quadrupole_coupling_size_MHz": 42.7, "highest_NQR_line_MHz": 21.5}, "Sn1": {"Vzz_1e21_V_per_m2": -25.5, "asymmetry": 0.12}, "Sn2": {"Vzz_1e21_V_per_m2": -18.4, "asymmetry": 0.08}, "O1": {"Vzz_1e21_V_per_m2": 2.96, "asymmetry": 0.6, "Vzz_axis": "at 38° to its shortest bond (to Sn)", "isotope": "17O", "quadrupole_coupling_size_MHz": 1.83, "highest_NQR_line_MHz": 0.517}, "O2": {"Vzz_1e21_V_per_m2": -4.37, "asymmetry": 0.94, "Vzz_axis": "at 89° to its shortest bond (to Sn)", "isotope": "17O", "quadrupole_coupling_size_MHz": 2.71, "highest_NQR_line_MHz": 0.722}}}, "structure": {"cell": {"a": 10.426, "b": 5.824, "c": 7.889, "beta": 101.26}, "sites": [["Ba", "4i", 0.1813, 0, 0.1084], ["Sn", "4i", 0.1266, 0, 0.6527], ["Sn", "4i", 0.4455, 0, 0.6823], ["O", "4i", 0.3026, 0, 0.8373], ["O", "8j", 0.0616, 0.2419, 0.8102]], "relaxed_in": "r²SCAN+rVV10", "starting_structure": "a calculated one from the Open Quantum Materials Database"}, "ground_state": {"method": "r²SCAN+rVV10", "program": "dft", "energy_above_hull_meV_per_atom": 145, "magnetic_order": "none"}, "notes_on_the_results": {"notes": ["By Löwdin's projections, O1's p orbital along the axis of Vzz holds 1.60 electrons, and the two across it 1.70 each on average; O2's p orbital along the axis of Vzz holds 1.76 electrons, and the two across it 1.62 each on average. These counts move charge from anions to cations, so they compare only between sites with like neighbours, and to about 0.03 electron. In our tests an imbalance of under 0.2 electron followed the gradient poorly.", "Where the asymmetry is near 1, Vzz's sign and axis say little.", "The remaining notes are on the crystal's structure and ground state.", "The crystal's relaxation began in space group C2 with 12 atoms in the primitive cell, and ended within 0.03 Å of the higher symmetry of space group C2/m.", "Another structure of this formula, one from OQMD in space group C2/c, lies 33 meV per atom below the crystal.", "In r²SCAN+rVV10, a gap as narrow as this crystal's is often half the real one, or less."]}, "run_times": {"this_property": ["r²SCAN+rVV10 single point with electric field gradients (12 atoms, 192 k-points): 15 s on 16 vCPUs (AMD EPYC).", "r²SCAN+rVV10 single point (12 atoms, 192 k-points): 18 s on 16 vCPUs (AMD EPYC).", "Together these used 8.8 vCPU-minutes."]}}